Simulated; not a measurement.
{"formula": "La3Sn4Bi", "space_group": "I4/mcm", "property": "electric field gradients and quadrupole couplings", "method": {"name": "r²SCAN", "program": "dft", "known_error": "In our tests on 74 crystals, 83 quadrupole couplings of various elements lay typically 10% from the measured ones, and within 25% four times in five, though small ones can be far off."}, "notes": ["The gradients are for atoms at rest. Vzz is the tensor's principal value of largest size. A coupling is the size of eQVzz/h, for the isotope's tabulated quadrupole moment Q (Stone, IAEA, INDC(NDS)-0833, 2021, and for Bi arXiv:2503.19488). A site's number counts its element's sites in the structure's order. The gradients are calculated with harder PAW data than usual, which can change the gradients at elements other than Bi by about a tenth.", "Spin–orbit coupling is left out, which can move the gradients at and beside Sn and Bi. In our tests it moved some heavy elements' by next to nothing, and Bi's in Bi₂Se₃ by over half."], "caution": "Some of these results are doubtful; see the notes after them.", "structure": {"cell": {"a": 8.779, "c": 12.663}, "sites": [["La", "4a", 0, 0, 0.25], ["La", "8h", 0.1614, 0.6614, 0], ["Sn", "16l", 0.1381, 0.6381, 0.3191], ["Bi", "4c", 0, 0, 0]], "relaxed_in": "r²SCAN", "starting_structure": "a guess, made by putting other elements into another crystal's structure, and relaxing or resizing it with learned potentials"}, "values": {"sites": {"La1": {"Vzz_1e21_V_per_m2": -8.21, "asymmetry": 0.0, "isotope": "139La", "quadrupole_coupling_size_MHz": 40.9, "highest_NQR_line_MHz": 8.76}, "La2": {"Vzz_1e21_V_per_m2": 5.38, "asymmetry": 0.49, "isotope": "139La", "quadrupole_coupling_size_MHz": 26.8, "highest_NQR_line_MHz": 5.6}, "Sn": {"Vzz_1e21_V_per_m2": 6.35, "asymmetry": 0.65}, "Bi": {"Vzz_1e21_V_per_m2": -11.2, "asymmetry": 0.0, "Vzz_axis": "along c (towards a neighbouring La)", "isotope": "209Bi", "quadrupole_coupling_size_MHz": 114, "highest_NQR_line_MHz": 19.0}}}, "ground_state": {"method": "r²SCAN", "program": "dft", "energy_above_hull_meV_per_atom": 27, "magnetic_order": "none"}, "notes_on_the_results": {"notes": ["By Löwdin's projections, Bi's p orbital along the axis of Vzz holds 1.22 electrons, and the two across it 1.21 each on average. These counts move charge from anions to cations, so they compare only between sites with like neighbours, and to about 0.03 electron. In our tests an imbalance of under 0.2 electron followed the gradient poorly.", "At La1, La2 and Sn, a coarser mesh of k-points may change the gradient by up to a quarter, or by 0.04 × 10²¹ V/m² where it is small."]}, "run_times": {"this_property": ["r²SCAN single point with electric field gradients, 2 runs (16 atoms, 800 eV cutoff): 28 s (200 k-points) and 63 s (400 k-points) on 16 vCPUs (AMD EPYC).", "r²SCAN single point (16 atoms, 200 k-points): 12 s on 16 vCPUs (AMD EPYC).", "Together these used 27 vCPU-minutes."]}}